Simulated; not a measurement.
{"formula": "La2Au3Al4Sb", "space_group": "P-4m2", "property": "Mössbauer parameters", "of": {"nucleus": "121Sb"}, "method": {"name": "r²SCAN", "program": "dft", "known_error": "In our tests its isomer shifts missed 16 measured ones by 0.5 mm/s on average, and its quadrupole couplings missed 83 measured ones of various elements, three of them Sb's, by 10% in the median."}, "notes": ["The parameters are for atoms at rest. Velocities are for the γ ray of 37.13 keV. The coupling is eQVzz, for the ground level's tabulated quadrupole moment Q of −543 mb (Stone, IAEA, INDC(NDS)-0833, 2021).", "The isomer shift is against InSb, from the density at the nucleus by a straight line that is fitted to the measured shifts of 16 sites. In our tests that line put InSb itself at +0.47 mm/s, and not at zero. How well it ranks similar crystals hasn't been tested.", "Spin–orbit coupling is left out, which can move the gradients at and beside Au and Sb. In our tests it moved some heavy elements' by next to nothing, and Bi's in Bi₂Se₃ by over half."], "structure": {"cell": {"a": 4.522, "c": 10.535}, "sites": [["La", "2g", 0, 0.5, 0.256], ["Au", "1a", 0, 0, 0], ["Au", "2g", 0, 0.5, 0.6225], ["Al", "1c", 0.5, 0.5, 0.5], ["Al", "1d", 0, 0, 0.5], ["Al", "2g", 0, 0.5, 0.856], ["Sb", "1b", 0.5, 0.5, 0]], "relaxed_in": "r²SCAN", "starting_structure": "a calculated one from the Alexandria database"}, "values": {"sites": {"Sb": {"isomer_shift_mm_per_s": -0.31, "quadrupole_coupling_mm_per_s": 7.48, "Vzz_1e21_V_per_m2": -17.1, "asymmetry": 0, "Vzz_axis": "along c"}}}, "ground_state": {"method": "r²SCAN", "program": "dft", "energy_above_hull_meV_per_atom": 115, "magnetic_order": "none"}, "notes_on_the_results": {"notes": ["By Löwdin's projections, Sb's valence shell holds 1.47 s and 3.43 p electrons, of which the p orbital along the axis of Vzz holds 1.20 electrons, and the two across it 1.11 each on average. These counts move charge from anions to cations, so they compare only between sites with like neighbours, and to about 0.03 electron. In our tests an imbalance of under 0.2 electron followed the gradient poorly. In a few test crystals an s electron was worth about −19 mm/s of shift, and a p electron +1."]}, "run_times": {"this_property": ["r²SCAN single point with electric field gradients (10 atoms, 1,960 k-points): 57 s on 16 vCPUs (Intel Xeon).", "r²SCAN single point with electric field gradients (10 atoms, 864 k-points): 21 s on 4 vCPUs (AMD EPYC).", "r²SCAN single point (10 atoms, 384 k-points): 15 s on 4 vCPUs (AMD EPYC).", "Together these used 18 vCPU-minutes."]}}